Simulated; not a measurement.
{"formula": "Cs2ZrBr2F4", "space_group": "I4/mmm", "property": "refractive index and optical absorption", "method": {"name": "r²SCAN+rVV10 by independent particles, moved to HSE06's gap, without excitons, local fields, phonons or spin–orbit coupling", "program": "dft", "known_error": "In our tests on 54 crystals with direct gaps over 1.2 eV, it missed the refractive index measured below the gap by 3% on average, while Abbe numbers were about a quarter too high, and absorption near the edge was often only half the measured."}, "notes": ["The onsets rest on HSE06's gap, which is too narrow in such halides, and leave out excitons, which lower a real edge and so take back part of that error. In our tests on five, that gap lay from 1.5 eV under the measured edge of absorption to 0.3 above it.", "The remaining notes are on the crystal's structure and ground state.", "The gap of a halide in r²SCAN+rVV10 is typically 25 to 35% too narrow, by our tests."], "caution": "Some of these results are doubtful; see the notes after them.", "values": {"refractive_index_at_long_wavelengths": 1.66, "electronic_permittivity": 2.75, "refractive_index_at_589_nm": 1.68, "refractive_index_at_589_nm_by_polarisation": {"across c": 1.64, "along c": 1.75}, "birefringence_at_long_wavelengths": 0.095, "birefringence_at_589_nm": 0.109, "abbe_number": 42, "onset_of_direct_absorption_at_1_per_μm_eV": 5.77, "onset_above_band_gap_eV": 0.03, "onset_of_direct_absorption_at_10_per_μm_eV": 5.88, "direct_absorption_at_589_nm_per_μm": 0, "efficiency_of_an_ideal_solar_cell_0.5_μm_thick_by_direct_absorption_percent": 0.0}, "structure": {"cell": {"a": 7.185, "c": 8.925}, "sites": [["Cs", "4d", 0, 0.5, 0.25], ["Zr", "2a", 0, 0, 0], ["Br", "4e", 0, 0, 0.2982], ["F", "8h", 0.1964, 0.1964, 0]], "relaxed_in": "r²SCAN+rVV10", "starting_structure": "a calculated one from the Alexandria database"}, "ground_state": {"method": "r²SCAN+rVV10", "program": "dft", "energy_above_hull_meV_per_atom": 97, "magnetic_order": "none"}, "notes_on_the_results": {"notes": ["Every transition is moved up by 0.90 eV, which makes the least direct gap 5.76 eV, as in HSE06. That is also its band gap, to within 0.02 eV.", "The transition across r²SCAN+rVV10's least direct gap, at Γ, is weak: its Kane energy 2|p|²/m is 0.39 eV, as a mean over polarisations (0.59 across c and 0.00 along c). That is summed over the 2 transitions within about 0.03 eV of the lowest. The first transition at that point whose mean Kane energy is 1 eV or more lies 0.25 eV higher.", "The polarisations' onsets lie close together: their spread, from where one reaches 1 per μm to where all do, is 0.03 eV.", "Up to 13 eV, the mean ε₂, smoothed by 0.1 eV, has 5 peaks, of which the lowest in energy and the most prominent are 2.3 at 6.2 eV, 2.8 at 7.5 eV, 3.1 at 8.5 eV and 4.1 at 9.5 eV.", "Spin–orbit coupling, which is left out, narrows the least direct gap by 0.12 eV, and may move the onsets by as much."]}, "run_times": {"this_property": ["HSE06 single point with band energies (9 atoms, 3×3×3 k-mesh, bands at 5 k-points): 9 s on 16 vCPUs (Intel Xeon).", "r²SCAN+rVV10 single point with independent-particle optics (9 atoms, 4×4×4 k-mesh, 84 bands, k·p interpolation between the k-points): 37 s on 4 vCPUs (Intel Xeon).", "r²SCAN+rVV10 single point with independent-particle optics (9 atoms, 4×4×4 k-mesh, 1 k-point for the optics, 29 empty bands): 17 s on 4 vCPUs (Intel Xeon).", "Together these used 6.0 vCPU-minutes."]}}